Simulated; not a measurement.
{"formula": "KBiSn2Br8", "space_group": "P2/m", "property": "relaxed structure and formation energy", "method": {"name": "r²SCAN+rVV10", "program": "dft"}, "notes": ["A learned potential took the relaxation's first steps, and DFT finished it. No distortion of lower symmetry was looked for, except any that an order of spins or orbitals brings, so the crystal may be unstable against one.", "The values with spin–orbit coupling rest on a further run, with no atom moved. All the others leave it out. In our tests on four compounds of Pb, formation energies lay 0.12 eV per atom below measured enthalpies on average without the coupling, and 0.03 below with it.", "The hull is built from a list of measured and predicted phases of these elements, in the same method. Most of those were relaxed by a learned potential and then loosely by DFT, which in a few left the potential's cell as it was.", "Without spin–orbit coupling, which lowers free atoms of Tl, Pb, Bi and Po, the cohesive energy is too high.", "A label such as Br1 counts that element's sites, in the structure's order.", "The formation energy is relative to bcc K, rhombohedral Bi, grey Sn and solid Br₂.", "Our list of phases has no other structure of this formula, so none was compared.", "Without spin–orbit coupling, the gap in r²SCAN+rVV10 of a compound of Pb, Bi or Po can be far wider than the real one, as it is in PbTe and Bi₂Te₃.", "With spin–orbit coupling a gap in r²SCAN+rVV10 is usually too narrow, so it needn't be nearer the real one than the gap without."], "values": {"formation_energy_eV_per_atom": -0.98, "energy_above_hull_meV_per_atom": 55, "cohesive_energy_eV_per_atom": 2.83, "band_gap_eV": 1.91, "gap_is_direct": false, "least_direct_gap_eV": 2.16, "density_g_per_cm3": 4.38, "volume_Å3_per_atom": 35.51, "magnetic_order": "none", "formation_energy_with_spin_orbit_eV_per_atom": -0.943, "band_gap_with_spin_orbit_eV": 1.32, "least_direct_gap_with_spin_orbit_eV": 1.54, "dimensions_of_bonding": 3, "is_polar": false, "nearest_neighbours_Å": {"Bi–Br": 2.87, "Sn–Br": 2.87, "K–Br": 3.15}, "neighbours": {"K": "6 Br (4 at 3.15 and 2 at 3.21 Å) [KBr₆ octahedron, angles 81 to 99°]", "Bi": "6 Br (4 at 2.87 and 2 at 2.88 Å) [BiBr₆ octahedron]", "Sn": "6 Br (2 at 2.87, 2 at 2.96 and 2 at 3.12 Å) [SnBr₆ octahedron, angles 81 to 95°]", "Br1": "2 Sn at 2.87 Å (99° apart) and 1 K at 3.21 Å", "Br2": "1 Bi at 2.88 Å and 2 Sn at 3.12 Å", "Br3": "1 Bi at 2.87 Å, 1 Sn at 2.96 Å and 1 K at 3.15 Å"}, "lowest_mixture_of_other_formulas": [{"formula": "SnBr2", "space_group": "Pnma", "share_of_atoms": 0.5, "formation_energy_eV_per_atom": -0.832, "structure_is_from": "the Materials Project"}, {"formula": "K2BiBr5", "space_group": "Pnma", "share_of_atoms": 0.333, "formation_energy_eV_per_atom": -1.449, "structure_is_by_analogy": true}, {"formula": "BiBr3", "space_group": "C2/m", "share_of_atoms": 0.167, "formation_energy_eV_per_atom": -0.814, "structure_is_from": "the Materials Project"}], "energy_above_that_mixture_meV_per_atom": 55}, "structure": {"cell": {"a": 6.787, "b": 8.836, "c": 7.107, "beta": 90.91}, "sites": [["K", "1a", 0, 0, 0], ["Bi", "1b", 0, 0.5, 0], ["Sn", "2l", 0.5, 0.2477, 0.5], ["Br", "2m", 0.2635, 0, 0.6297], ["Br", "2n", 0.2298, 0.5, 0.6629], ["Br", "4o", 0.2587, 0.2721, 0.1503]], "relaxed_in": "r²SCAN+rVV10", "before_relaxation": {"source": "a calculated one from the Alexandria database", "space_group": "P2/m", "cell": {"a": 6.931, "b": 9.074, "c": 7.261, "beta": 91.1}, "sites": [["K", "1a", 0, 0, 0], ["Bi", "1b", 0, 0.5, 0], ["Sn", "2l", 0.5, 0.248, 0.5], ["Br", "2m", 0.2784, 0, 0.6373], ["Br", "2n", 0.2429, 0.5, 0.6758], ["Br", "4o", 0.2448, 0.2746, 0.1622]]}}, "notes_on_the_results": {"notes": ["Through its 6 Br, Bi shares corners with 8 Sn. Through its 6 Br, Sn shares edges with 2 Sn, and corners with 4 Bi. That count leaves out K.", "No moments survive from a start with parallel spins.", "The band gap is indirect, from the zone-boundary point k = (0, 0.5, 0) to the zone-boundary point k = (0, 0, 0.5). The least direct gap lies at the zone-boundary point k = (0.5, 0, 0). Here k is in the reciprocal axes of the conventional cell."], "on_the_method": {"known_error": "On compounds with a large volume per atom in our tests, it missed measured formation enthalpies by 0.06 eV per atom and volumes by 1.7% on average. Its competing phases and elements may have used any of our builds. Put on one zero, their energies agreed within 0.13 meV per atom in nine of ten, but about one magnetic run in fifty ended in another state."}}, "run_times": {"relaxation_and_ground_state": ["The learned potential PET-MAD, first guess at the structure, which DFT may not use (12 atoms): 8 s on 4 vCPUs (AMD EPYC).", "r²SCAN+rVV10 single point, 2 runs (12 atoms): 13 s (16 k-points) and 33 s (24 k-points, spin-polarised) on 4 vCPUs (Intel Xeon).", "r²SCAN+rVV10 relaxation, 2 runs (12 atoms): 13 s (96 k-points, 2 steps) and 15 s (24 k-points, 7 steps) on 16 vCPUs (Intel Xeon).", "r²SCAN+rVV10 single point with band energies, 2 runs (12 atoms, 24 k-points): 5 s (bands at 49 k-points) and 10 s (bands at 71 k-points) on 16 vCPUs.", "r²SCAN+rVV10+SOC single point with band energies, 2 runs (12 atoms, 16 k-points): 12 s (with a search for the band edges over many further k-points) and 21 s (bands at 13 k-points) on 16 vCPUs (Intel Xeon).", "Together these used 24 vCPU-minutes."]}}